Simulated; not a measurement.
{"formula": "SrLaAgSe3", "space_group": "Pnma", "property": "electric field gradients and quadrupole couplings", "method": {"name": "r²SCAN+rVV10", "program": "dft", "known_error": "In our tests on 74 crystals, 83 quadrupole couplings of various elements lay typically 10% from the measured ones, and within 25% four times in five, though small ones can be far off."}, "notes": ["The gradients are for atoms at rest. Vzz is the tensor's principal value of largest size. A coupling is the size of eQVzz/h, for the isotope's tabulated quadrupole moment Q (Stone, IAEA, INDC(NDS)-0833, 2021). A site's number counts its element's sites in the structure's order.", "The remaining notes are on the crystal's structure and ground state.", "r²SCAN+rVV10 puts Cu's and Ag's filled d levels too high, so such a compound's gap is typically 0.6 to 1.1 eV too narrow, and can close."], "caution": "Some of these results are doubtful; see the notes after them.", "values": {"sites": {"Ag": {"Vzz_1e21_V_per_m2": 1.64, "asymmetry": 0.72}, "Sr": {"Vzz_1e21_V_per_m2": 3.89, "asymmetry": 0.65, "isotope": "87Sr", "quadrupole_coupling_size_MHz": 28.7, "highest_NQR_line_MHz": 4.61}, "La": {"Vzz_1e21_V_per_m2": 1.78, "asymmetry": 0.93, "Vzz_axis": "at 49° to its shortest bond (to Se)", "isotope": "139La", "quadrupole_coupling_size_MHz": 8.88, "highest_NQR_line_MHz": 1.73}, "Se1": {"Vzz_1e21_V_per_m2": -14.5, "asymmetry": 0.79}, "Se2": {"Vzz_1e21_V_per_m2": 13.3, "asymmetry": 0.03}, "Se3": {"Vzz_1e21_V_per_m2": -3.43, "asymmetry": 0.14}}}, "structure": {"cell": {"a": 13.958, "b": 4.255, "c": 11.247}, "sites": [["Ag", "4c", 0.0029, 0.25, 0.0849], ["Sr", "4c", 0.2736, 0.25, 0.5411], ["La", "4c", 0.484, 0.25, 0.8263], ["Se", "4c", 0.1175, 0.25, 0.8815], ["Se", "4c", 0.149, 0.25, 0.2388], ["Se", "4c", 0.3892, 0.25, 0.0654]], "relaxed_in": "r²SCAN+rVV10", "starting_structure": "a calculated one from the Open Quantum Materials Database"}, "ground_state": {"method": "r²SCAN+rVV10", "program": "dft", "energy_above_hull_meV_per_atom": 35, "magnetic_order": "none"}, "notes_on_the_results": {"notes": ["Where the asymmetry is near 1, Vzz's sign and axis say little."]}, "run_times": {"this_property": ["r²SCAN+rVV10 single point with electric field gradients (24 atoms, 72 k-points): 36 s on 16 vCPUs (Intel Xeon)."]}}